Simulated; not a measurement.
{"formula": "LiCaLaS3", "space_group": "Pnma", "property": "Bader charges", "method": {"name": "r²SCAN, with Bader's analysis of the density", "program": "our DFT code", "known_error": "In our tests on over 100 crystals, our DFT code's and VASP's mean charges of an element differed by 0.01 e in the median, and by about 0.3 e at most, in perchlorates, where our DFT code's match a calculation with all the electrons."}, "notes": ["Sites are numbered by element in the order of the structure's list, and are given only where an element's atoms differ by 0.05 e or more.", "A Bader charge is not an oxidation state: in a salt it's usually smaller, and in an alloy it also counts how the atoms share the space.", "Our own script averages the atoms' charges, and gives any maximum of the density on a bond between two like atoms of a non-metal or metalloid to those atoms.", "The remaining notes are on the crystal's structure and ground state.", "The gap in r²SCAN is typically 20 to 30% too narrow, by our tests."], "structure": {"cell": {"a": 11.211, "b": 4.083, "c": 11.458}, "sites": [["Li", "4c", 0.2503, 0.25, 0.2116], ["Ca", "4c", 0.3314, 0.25, 0.4874], ["La", "4c", 0.4884, 0.25, 0.82], ["S", "4c", 0.0556, 0.25, 0.1351], ["S", "4c", 0.2205, 0.25, 0.8133], ["S", "4c", 0.3826, 0.25, 0.0574]], "relaxed_in": "r²SCAN", "starting_structure": "a calculated one from the Open Quantum Materials Database"}, "values": {"mean_charges_e": {"Li": 0.86, "Ca": 1.56, "La": 1.91, "S": -1.44}, "charges_of_unlike_sites_e": {"S1": -1.46, "S2": -1.48, "S3": -1.39}, "mean_basin_volumes_Å3": {"Li": 3.2, "Ca": 14.2, "La": 20.9, "S": 31.0}}, "ground_state": {"method": "r²SCAN", "program": "our DFT code", "energy_above_hull_meV_per_atom": 49, "magnetic_order": "none"}, "run_times": {"this_property": ["Our DFT code, r²SCAN single point with Bader charges (24 atoms, 84 k-points): 17 s on 16 vCPUs (Intel Xeon)."]}}